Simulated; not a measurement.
{"step": "SiF2I* → SiFI* + F*", "face": "MnP-type RhSi(011)", "about": "Part of a network of reactions for the thermal atomic layer deposition of RhSi on itself. The slab was cut from the crystal at rev-vdW-DF2's lattice (a = 5.570, b = 3.107, c = 6.393 Å), and is 7.0 Å thick, with its lowest 50% of atoms held and Si outermost. In rev-vdW-DF2 it had the lowest surface energy of 38 endings of 9 low-index faces that aren't polar, each in its smallest cell, at chemical potentials midway between those of the film's equilibria with its two neighbouring solids. In rev-vdW-DF2's tests of this slab with Cl, CO and an adatom, a finer k-mesh than the energies' moved an energy of adsorption by up to 0.02 eV (1.2%), and more held layers by 0.05 eV (3.8%), where the percentages are of those energies' mean size. The film is taken to be this form of the crystal, though it may grow in another, or be amorphous.", "method": "Plane-wave PAW DFT in our DFT code. rev-vdW-DF2 made the structures and vibrations, from starts that learned potentials proposed, and r²SCAN+rVV10, optB88-vdW and RPBE are single points on those structures. optB88-vdW is close kin to rev-vdW-DF2, so their agreement shows little, and RPBE has no dispersion, so it binds large fragments too weakly. A star marks what is adsorbed. Each fragment is alone in its cell on a clean face, where a film that grows is crowded and rough. Energies are electronic, with no zero-point energy unless they say so. The slab is Rh48Si48, with its lowest 48 atoms held, in a cell of 1.58 nm² by 22.5 Å, with a dipole correction. Its k-mesh is 2×2 shifted for structures and 2×2 shifted for energies, which are extrapolated from a Gaussian smearing of 0.2 eV. Each energy had a search for lower electronic states. rev-vdW-DF2's also tested for a magnet, and the other methods have spin only where it found one. Wavenumbers are with the slab held still, so by the reduced mass the stretch of a bond to one of its atoms is too low, by up to about half where that atom is much the lighter. Reactants and products are each at their lowest found, and apart, from runs that aren't among those timed here. Atoms count as bonded within 1.22 times the sum of their covalent radii plus 0.1 Å, and hollows of different stacking aren't told apart.", "search": "The learned potential PET-MAD began 18 scans and 40 guesses with the bonds half made, and refined the lowest, which it also tried at 24 other places. Another learned potential climbed from 32 copies of the lowest tops. DFT tried 2 of the lowest paths, and a lower one may exist. Moves between sites and conformers are taken to be faster than the step. One calculator jumped between all these structures, which is the likely cause of any warning on its trajectory's energy.", "known_errors": ["Against 15 barriers of small molecules on Ru, Rh, Ir and NiAl, derived from measurements (three are those of functionals that match molecular beams, one of them RPBE), the mean absolute error was 0.41 eV (46% of the mean size) in rev-vdW-DF2, 0.50 (55%) in r²SCAN+rVV10, 0.35 (39%) in optB88-vdW and 0.16 (18%) in RPBE. On average rev-vdW-DF2 put the 7 from the gas 0.56 eV (77%) too low, the 5 splittings on the surface 0.29 eV (31%) too low and the 3 recombinations 0.28 eV (22%) too high. In rev-vdW-DF2, 29 differences between them of over 0.2 eV (0.87 on average) were 58% off, and 86% had the right sign. So rev-vdW-DF2 missed our pass mark (0.2 eV and 25%, with differences under 50% off and 85% right in sign). RPBE met it. Trends between faces are barely tested. No measured case had a halogen, a precursor or a large ligand, or was on Mo or a silicide.", "A random 162 steps were searched again on PET-MAD alone, about three times as hard and from another seed. In rev-vdW-DF2 its top was over 0.1 eV lower (about 14% of a typical barrier) in 24, and that much higher in 11. Only 10 of the lower ones were converged saddles that lead to the products, and those were at most 0.5 eV lower.", "As a test of the program alone, VASP made r²SCAN+rVV10 single points on the same structures for 1099 steps of smaller fragments without spin. Its barriers differed from our DFT code's by a mean 0.004 eV (0.6% of their mean size), and by at most 0.03."], "outcome": "The top is a saddle that was converged on DFT's forces, with a negative curvature along its mode. DFT relaxations from its two sides gave the structures before and after it. Those could stop at 0.05 eV/Å, so either may be a shelf and no true minimum.", "top_above_the_reactants_eV": {"rev-vdW-DF2": 0.23, "r²SCAN+rVV10": 0.32, "optB88-vdW": 0.27, "RPBE": 0.39, "range": "0.16 eV, 53% of their mean size (0.09 eV without RPBE)"}, "reaction_energy_eV": {"rev-vdW-DF2": -0.39, "r²SCAN+rVV10": -0.38, "optB88-vdW": -0.37, "RPBE": -0.45, "range": "0.08 eV, 20% of their mean size (0.02 eV without RPBE)", "signs": "agree"}, "rates": {"about": "By transition-state theory, at kT/h over the highest in free energy of the top and the two sides, with no tunnelling, diffusion or count of equivalent paths. Where two fragments meet, a constant is per site, and is to be multiplied by both coverages. The adsorbate's atoms vibrate harmonically on a rigid slab, with imaginary modes and those under 50 cm⁻¹ raised to that, which understates the entropy of what is loosely bound.", "°C": [200, 300, 400], "forward": {"rev-vdW-DF2_zero_point_change_to_the_top_eV": -0.02, "rev-vdW-DF2_prefactor_over_the_top_at_300_°C_per_s": "1.8e+12", "log10_rate_constant_per_s": {"rev-vdW-DF2": [10.0, 10.4, 10.7], "r²SCAN+rVV10": [9.0, 9.6, 10.0], "optB88-vdW": [9.5, 10.0, 10.4], "RPBE": [8.3, 9.0, 9.5], "range": [1.7, 1.4, 1.2], "range_without_RPBE": [1.0, 0.8, 0.7]}}, "backward": {"rev-vdW-DF2_zero_point_change_to_the_top_eV": -0.01, "rev-vdW-DF2_prefactor_over_the_top_at_300_°C_per_s": "2.4e+12", "log10_rate_constant_per_s": {"rev-vdW-DF2": [5.8, 7.0, 7.8], "r²SCAN+rVV10": [5.0, 6.3, 7.2], "optB88-vdW": [5.6, 6.8, 7.6], "RPBE": [3.5, 5.1, 6.2], "range": [2.3, 1.9, 1.6], "range_without_RPBE": [0.8, 0.7, 0.6]}}}, "in_rev-vdW-DF2": {"apart": {"SiF2I*": "Si to 2 Rh; I to 1 Si", "F*": "F to 1 Si", "SiFI*": "Si to 2 Rh; I to 1 Si"}, "along_the_path": {"before": {"eV_against_the_top_on_the_structures_mesh": -0.06, "parting_F1–Si2_Å": 1.62, "bonded": "Si to 2 Rh; I to 1 Rh"}, "top": {"eV_against_the_top_on_the_structures_mesh": 0.0, "parting_F1–Si2_Å": 1.76, "bonded": "F to 1 Si; Si to 2 Rh; I to 1 Rh"}, "after": {"eV_against_the_top_on_the_structures_mesh": -0.61, "parting_F1–Si2_Å": 3.25, "bonded": "F to 1 Si; Si to 2 Rh; I to 1 Rh"}}, "at_the_top": {"bonds_to_the_slab_Å": {"F1–Si(s)": [2.09], "Si2–Rh(s)": [2.42, 2.48], "I4–Rh(s)": [2.96]}, "own_bonds_Å": {"F1–Si2": 1.76, "Si2–F3": 1.62, "Si2–I4": 2.63}, "bader_charge_e": -0.15, "bader_charges_e": {"F1": -0.88, "Si2": 1.91, "F3": -0.85, "I4": -0.33}, "work_function_eV": {"clean": 4.84, "with_it": 5.03}, "d_band_centre_of_the_bonded_atoms_when_clean_eV": -2.06, "largest_move_of_a_slab_atom_Å": 0.13, "wavenumbers_cm-1": "24i 34 55 77 118 151 175 203 311 362 507 791", "structure_Å": "F1 0.00 0.00 1.86; Si2 -0.43 1.63 1.37; F3 -1.45 1.79 2.63; I4 1.30 3.36 2.34; Si(s) 0.48 -0.97 0.08; Rh(s) 0.71 1.29 -0.81; Rh(s) -1.88 2.28 -0.46; Rh(s) 2.29 3.84 -0.42"}}, "run_times": ["a search for a fragment's poses with the learned potential PET-MAD (100 atoms): 593 s on 16 vCPUs (AMD EPYC).", "a search for a step's saddles with the learned potential PET-MAD (100 atoms): 2,171 s on 16 vCPUs (Intel Xeon).", "rev-vdW-DF2 search for a saddle and its ends in our DFT code, with the learned potential PET-MAD choosing the steps (100 atoms): 1,276 s on 16 vCPUs (Intel Xeon).", "rev-vdW-DF2 relaxation of a slab in our DFT code (96 atoms): 34 s on 16 vCPUs (AMD EPYC).", "rev-vdW-DF2 single point on a slab in our DFT code, with a search for lower electronic states, 3 runs (96 to 100 atoms): 20 to 408 s each on 16 vCPUs (AMD EPYC, Intel Xeon).", "r²SCAN+rVV10 single point on a slab in our DFT code, with a search for lower electronic states, 2 runs (96 to 100 atoms): 98 to 272 s each on 16 vCPUs (AMD EPYC, Intel Xeon).", "optB88-vdW single point on a slab in our DFT code, with a search for lower electronic states, 2 runs (96 to 100 atoms): 34 to 283 s each on 16 vCPUs (AMD EPYC, Intel Xeon).", "RPBE single point on a slab in our DFT code, with a search for lower electronic states, 2 runs (96 to 100 atoms): 19 to 82 s each on 16 vCPUs (AMD EPYC, Intel Xeon).", "searches for saddles and their ends with a learned potential, and not DFT (100 atoms): 20 s on one shared H100.", "rev-vdW-DF2 force constants of an adsorbate by finite differences in our DFT code (100 atoms): 392 s on 16 vCPUs (AMD EPYC)."]}